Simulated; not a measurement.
{"formula": "CuRe2O8", "space_group": "P-1", "property": "effective masses", "method": {"name": "r²SCAN+rVV10 without spin–orbit coupling or phonons, as the bare bands' conductivity masses, averaged over each edge's carriers at 300 K", "program": "The DFT code and BoltzTraP2 26.3.1"}, "notes": ["A carrier's mass is the harmonic mean over directions.", "The distance to the next band is the least at one k-point, among the states within 0.1 eV of the edge.", "A density-of-states mass is that of one band with both spins which would hold as many carriers.", "The moments are held in their order, which a real crystal may have lost at 300 K. Another order, even of nearly the same energy, can halve or double a heavy mass.", "Values are capped at 50 mₑ. A heavier mass is only rough, and the interpolation's noise can make it far too light.", "Coordinates of k are in the reciprocal axes of the conventional cell.", "The remaining notes are on the crystal's structure and ground state.", "Without a U, the gap in r²SCAN+rVV10 of a compound with moments on an open d shell can be several times too narrow.", "r²SCAN+rVV10 can choose the wrong magnetic order, or give one to a crystal that really has none."], "caution": "Some of these results are doubtful; see the notes after them.", "structure": {"cell": {"a": 5.15, "b": 5.206, "c": 6.944, "alpha": 91.59, "beta": 92.23, "gamma": 116.89}, "sites": [["Cu", "1a", 0, 0, 0], ["Re", "2i", 0.3341, 0.6723, 0.744], ["O", "2i", 0.0458, 0.7186, 0.8368], ["O", "2i", 0.3032, 0.3443, 0.8105], ["O", "2i", 0.3161, 0.676, 0.4989], ["O", "2i", 0.3325, 0.0504, 0.165]], "relaxed_in": "r²SCAN+rVV10", "starting_structure": "a calculated one, made by putting other elements into a structure from the Materials Project or the Crystallography Open Database and relaxing it with the learned potential PET-OMat"}, "values": {"electron_mass_mₑ": 19, "electron_masses_by_direction_mₑ": {"at 5° from a": 8.5, "at 17° from the normal to the ab plane": 33, "at 19° from the normal to the ac plane": "over 50"}, "electron_mass_within_layers_mₑ": 15, "electron_density_of_states_mass_mₑ": 12, "effective_density_of_conduction_states_at_300_K_per_cm3": 9.9e+20, "conduction_bottom_at": "near k = (0.08, 0.16, −0.04)", "distance_to_the_next_conduction_band_of_its_spin_eV": 1.82, "distance_to_the_conduction_bottom_of_the_other_spin_eV": 1.88, "hole_mass_mₑ": 5.6, "hole_masses_by_direction_mₑ": {"at 12° from b": 2.4, "at 24° from a": 13, "at 19° from the normal to the ab plane": 23}, "hole_mass_within_layers_mₑ": 4.0, "hole_density_of_states_mass_mₑ": 3.9, "effective_density_of_valence_states_at_300_K_per_cm3": 1.9e+20, "valence_top_at": "zone-boundary point k = (0, 0.5, −0.5)", "distance_to_the_next_valence_band_of_its_spin_eV": 0.87, "distance_to_the_valence_top_of_the_other_spin_eV": 0.61}, "ground_state": {"method": "r²SCAN+rVV10", "program": "dft", "energy_above_hull_meV_per_atom": 0, "magnetic_order": "ferromagnetic", "kind_of_order_is_decided_in_this_method": false}, "notes_on_the_results": {"notes": ["Electrons, whose edge lies at a point near k = (0.08, 0.16, −0.04): 8.51 mₑ at 5° from a, 33.1 at 17° from the normal to the ab plane and 77 at 19° from the normal to the ac plane, with a harmonic mean of 18.7. Within the layers the mass runs from 8.56 mₑ at 2° from a to 70 at 4° from the normal to the ac plane, with a harmonic mean of 15.2, or 14.6 with the heavier counted as 50. Their density-of-states mass, that of one band with both spins which would hold as many carriers as all their valleys do, is 11.6 mₑ. At the edge's own wavevector, the next band of its spin lies 2.38 eV higher. Among the states within 0.1 eV of the edge, that vertical distance falls to about 1.82 eV. The other spin's edge lies about 1.88 eV higher.", "The gap of these bands, 1.08 eV, is well under HSE06's, 3.70, but HSE06 can overstate the gaps of such compounds, so either may be the nearer.", "The remaining notes are on the crystal's structure and ground state.", "The crystal's relaxation began in space group P-3 with 11 atoms in the primitive cell, and didn't keep that symmetry.", "The magnetic order is undecided, since the lowest states are too close to rank with confidence."], "on_the_method": {"known_error": "We have no test on magnets or on bands as narrow as its electrons' and holes', whose masses depend strongly on the functional, and whose real carriers often hop as small polarons."}}, "run_times": {"this_property": ["r²SCAN+rVV10 single point with band energies, 5 runs (11 atoms, 245 k-points, spin-polarised): from 11 s (bands at 1 k-point) to 40 s (bands at 320 k-points) on 16 vCPUs, summing to 1.8 min.", "BoltzTraP2, band interpolation and Boltzmann transport (11 atoms, 2 bands, 426 irreducible k-points): 3 s on 4 vCPUs (Intel Xeon).", "Together these used 30 vCPU-minutes."]}}